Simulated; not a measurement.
{"formula": "C17H17N3", "space_group": "P-1", "property": "orbital make-up of the electronic states", "method": {"name": "r²SCAN+rVV10, with Löwdin's projections of the states", "program": "our DFT code", "known_error": "In our tests on 61 crystals, our DFT code and VASP agreed within 0.05 eV on a centre and 1 point on a share nine times in ten, but another choice of orbitals often changes a share by 10 to 60% of itself, and typically moves a centre by 0.1 eV, or by 0.3 for an early metal's d and 0.7 for a metal's p."}, "notes": ["Our DFT code projects the states on free atoms' orbitals, made orthogonal by Löwdin's method, and our own script averages over energy, so counts and shares are approximate.", "A shell's centre is the mean energy of the middle 80% of its filled states, over all its element's atoms, and its marks are the means around their 10% and 90% points. Its count includes its share of the bonds, so a formally empty shell has one too.", "Energies are from the valence-band top, and states are counted down to −12 eV. A shell may have gaps between its marks, so its centre is a mean and needn't be a level. Weight in a distant band can pull a mark far out, and the centre too.", "The shares of the highest filled and the lowest empty state are means over any states that are degenerate with them. Those within 0.3 eV can differ, since a flatter band nearby can outweigh that state.", "The rest of the states lies in shells that aren't named, such as most elements' outer s, or in no orbital, as between the atoms.", "The remaining notes are on the crystal's structure and ground state.", "In a crystal of molecules, the gap in r²SCAN+rVV10 was typically 35 to 45% narrower than by G₀W₀ in our tests."], "caution": "Some of these results are doubtful; see the notes after them.", "structure": {"cell": {"a": 5.549, "b": 8.753, "c": 14.334, "alpha": 103.15, "beta": 98.75, "gamma": 94.24}, "sites": [["C", "2i", 0.0106, 0.487, 0.3076], ["C", "2i", 0.0554, 0.6058, 0.3995], ["C", "2i", 0.0775, 0.1818, 0.4871], ["C", "2i", 0.1221, 0.2948, 0.5749], ["C", "2i", 0.1439, 0.8332, 0.5764], ["C", "2i", 0.1751, 0.3732, 0.9377], ["C", "2i", 0.2102, 0.5869, 0.7482], ["C", "2i", 0.2411, 0.087, 0.9149], ["C", "2i", 0.278, 0.6223, 0.4631], ["C", "2i", 0.2577, 0.8761, 0.2814], ["C", "2i", 0.2931, 0.2322, 0.8929], ["C", "2i", 0.3214, 0.7347, 0.5512], ["C", "2i", 0.3089, 0.8015, 0.9028], ["C", "2i", 0.3569, 0.9572, 0.877], ["C", "2i", 0.4587, 0.2429, 0.83], ["C", "2i", 0.4274, 0.8872, 0.2108], ["C", "2i", 0.4774, 0.029, 0.1853], ["H", "2i", -0.0034, 0.3782, 0.8944], ["H", "2i", 0.1158, 0.0774, 0.965], ["H", "2i", 0.2889, 0.4831, 0.943], ["H", "2i", 0.1384, 0.9701, 0.2861], ["H", "2i", 0.1792, 0.9217, 0.6449], ["H", "2i", 0.2147, 0.1036, 0.4689], ["H", "2i", 0.1432, 0.763, 0.2613], ["H", "2i", 0.2248, 0.8148, 0.9678], ["H", "2i", 0.144, 0.3694, 1.0106], ["H", "2i", 0.2936, 0.3044, 0.6248], ["H", "2i", 0.3992, 0.5787, 0.7389], ["H", "2i", 0.3616, 0.8861, 0.3544], ["H", "2i", 0.4152, 0.5456, 0.4427], ["H", "2i", 0.3827, 0.1294, 0.213], ["H", "2i", 0.4939, 0.7447, 0.6006], ["H", "2i", 0.4801, 0.7498, 0.9155], ["H", "2i", 0.503, 0.3555, 0.8129], ["N", "2i", 0.0975, 0.3227, 0.1815], ["N", "2i", 0.1466, 0.6865, 0.8245], ["N", "2i", 0.1938, 0.4281, 0.2617]], "relaxed_in": "r²SCAN+rVV10", "starting_structure": "a measured one from the Crystallography Open Database"}, "values": {"filled_shells": {"C 2p": {"electrons_per_atom": 2.9, "centre_eV": -4.57, "lower_mark_eV": -8.9, "upper_mark_eV": -0.9}, "H 1s": {"electrons_per_atom": 0.7, "centre_eV": -5.27, "lower_mark_eV": -8.9, "upper_mark_eV": -2.9}, "N 2p": {"electrons_per_atom": 3.1, "centre_eV": -4.47, "lower_mark_eV": -10.1, "upper_mark_eV": -1.3}}, "shares_within_0.3_eV_of_the_valence_band_top_percent": {"C 2p": 82, "N 2p": 17, "the rest": 1}, "shares_within_0.3_eV_of_the_conduction_band_bottom_percent": {"C 2p": 73, "N 2p": 17, "H 1s": 3, "the rest": 7}, "shares_of_the_highest_filled_state_percent": {"C 2p": 83, "N 2p": 17, "the rest": 1}, "shares_of_the_lowest_empty_state_percent": {"C 2p": 66, "N 2p": 22, "H 1s": 5, "the rest": 8}}, "ground_state": {"method": "r²SCAN+rVV10", "program": "our DFT code", "energy_above_hull_meV_per_atom": 179, "magnetic_order": "none"}, "notes_on_the_results": {"notes": ["What a shell has below the lowest energy that is counted, as in the 2s bands of N, O and F, is left out, so its count can be short. That limit may run through a band here, so the marks and centres of N 2p may depend on it.", "The remaining notes are on the crystal's structure and ground state.", "Its volume ends 8% smaller than in the measured structure from which it began. The calculation leaves out thermal and zero-point expansion."]}, "run_times": {"this_property": ["Our DFT code, r²SCAN+rVV10 single point with density of states (74 atoms, 45 k-points, 280-point k-mesh for the density of states): 4.3 min on 16 vCPUs (Intel Xeon)."]}}